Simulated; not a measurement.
{"formula": "KLiTiTe3", "space_group": "P2_1/m", "property": "refractive index and optical absorption", "method": {"name": "r²SCAN+rVV10 by independent particles, moved to HSE06's gap, without excitons, local fields, phonons or spin–orbit coupling", "program": "dft"}, "notes": ["The remaining notes are on the crystal's structure and ground state.", "With spin–orbit coupling a gap in r²SCAN+rVV10 is usually too narrow, so it needn't be nearer the real one than the gap without."], "caution": "Some of these results are doubtful; see the notes after them.", "values": {"refractive_index_at_589_nm": null, "onset_of_direct_absorption_at_1_per_μm_eV": null}, "structure": {"cell": {"a": 8.458, "b": 4.083, "c": 10.691, "beta": 110.24}, "sites": [["K", "2e", 0.2288, 0.25, 0.1973], ["Li", "2e", 0.429, 0.25, 0.8971], ["Ti", "2e", 0.8067, 0.25, 0.3387], ["Te", "2e", 0.4093, 0.25, 0.6413], ["Te", "2e", 0.7635, 0.25, 0.0736], ["Te", "2e", 0.9469, 0.25, 0.6212]], "relaxed_in": "r²SCAN+rVV10", "starting_structure": "a calculated one from the Alexandria database"}, "ground_state": {"method": "r²SCAN+rVV10", "program": "dft", "energy_above_hull_meV_per_atom": 27, "magnetic_order": "none"}, "notes_on_the_results": {"notes": ["The unshifted direct gap is under 0.15 eV. The dipoles grow as one over that gap, and a shift doesn't shrink them, so the absorption near the edge can be far too high. So none of the figures in these notes is given as a value.", "Optical spectrum by independent particles, in the DFT code with r²SCAN+rVV10, without excitons, local fields, phonons or spin–orbit coupling. Every transition is moved up by 0.41 eV, which makes the least direct gap 0.55 eV, as in HSE06. The band gap in HSE06 is 0.51 eV, and without phonons nothing is absorbed between the two.", "The transition across r²SCAN+rVV10's least direct gap, at Γ, is forbidden or nearly so: its Kane energy 2|p|²/m is under 0.01 eV. The first one at that point whose mean Kane energy is 1 eV or more lies 1.65 eV higher.", "Averaged over polarisations, absorption reaches 1 per μm (10⁴ cm⁻¹) at 0.62 eV, which is 0.11 eV above the band gap of 0.51 eV, and 10 per μm at 0.75 eV. At 589 nm (2.10 eV) it is 18 per μm.", "Some polarisation reaches 1 per μm at 0.59 eV, and at 0.97 eV all of them do, a spread of 0.38 eV. The first polarisation lies along b and the last at 6° from c, 90° apart.", "Up to 8 eV, the mean ε₂, smoothed by 0.1 eV, has peaks of 13 at 0.8 eV, 9.5 at 2.5 eV, 9.6 at 3.3 eV and 6.5 at 6.2 eV.", "With the ions held, the mean permittivity is 13.34 in the static limit, for a long-wave index of 3.65 and a birefringence of 1.713. At 589 nm the mean refractive index is 3.33 (2.95 at 5° from a, 3.18 along b and 3.82 nearly perpendicular to the ab plane), with a birefringence of 0.875. That photon's energy lies above the direct gap, so the index there is the real part of a complex one, and can change fast with the wavelength. The mean index doesn't rise from 656 nm to 486, where it is 3.12 and 2.99, so it has no Abbe number.", "Sunlight (AM1.5G) offers 66.4 mA/cm² above the band gap of 0.51 eV, of which a film 500 nm thick on a mirror, with no reflection at its front, absorbs 62.6. With only the radiative loss of a perfect absorber with that gap, the film's efficiency would be 14.6%.", "The shift exceeds the gap that it corrects, so the strength of the absorption near the edge is uncertain. If p, d or f levels of Te form a band edge, spin–orbit coupling mixes them, which can brighten a weak or forbidden transition, though not one that parity forbids, and can shrink the spread between polarisations.", "The remaining notes are on the crystal's structure and ground state.", "In r²SCAN+rVV10, a gap as narrow as this crystal's is often half the real one, or less.", "Spin–orbit coupling takes the ground state's density of states at the Fermi level from 0.00 to 0.06 per eV per atom."], "on_the_method": {"known_error": "Our tests don't cover a spectrum that fails its checks."}}, "run_times": {"this_property": ["HSE06 single point with band energies, 2 runs (12 atoms, 48 k-points): 18 s (bands at 5 k-points) and 35 s (bands at 6 k-points) on 16 vCPUs.", "HSE06 single point (12 atoms, 48 k-points): 30 s on 16 vCPUs (Intel Xeon).", "r²SCAN+rVV10 single point with independent-particle optics (12 atoms, 120 k-points, 60-point k-mesh for the optics, 144 bands, k·p interpolation between the k-points): 45 s on 16 vCPUs (Intel Xeon).", "r²SCAN+rVV10 single point with independent-particle optics (12 atoms, 120 k-points, 1 k-point for the optics, 26 empty bands): 65 s on 16 vCPUs (Intel Xeon).", "Together these used 51 vCPU-minutes."]}}